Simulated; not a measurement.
{"formula": "Y2Cu2SnSi", "space_group": "P-6m2", "property": "plasma frequency and Fermi velocity", "method": {"name": "r²SCAN", "program": "The DFT code and BoltzTraP2 26.3.1", "known_error": "In our tests on 28 metals, its plasma frequencies missed the measured ones by 13% in the median and were mostly too high, most of all in the magnets Fe and FeSn, at 1.7 and 2.6 times the measured."}, "notes": ["BoltzTraP2 interpolated the bands from 135 irreducible k-points. The sums over the Fermi surface are at 300 K, without spin–orbit coupling. The plasma frequency is Drude's, unscreened. All electrons are taken to have one mean free path λ, which isn't calculated. Correlations that make electrons heavier are left out."], "values": {"plasma_frequency_eV": 2.91, "rms_fermi_velocity_1e5_m_per_s": 4.45, "resistivity_times_mean_free_path_1e-16_ohm_m2": 30.1, "lowest_plasma_frequency_eV": 1.66, "highest_plasma_frequency_eV": 3.36, "resistivity_times_mean_free_path_along_best_axis_1e-16_ohm_m2": 22.3, "resistivity_times_mean_free_path_along_worst_axis_1e-16_ohm_m2": 99.6}, "structure": {"cell": {"a": 4.291, "c": 7.649}, "sites": [["Y", "2g", 0, 0, 0.2379], ["Cu", "1c", "1/3", "2/3", 0], ["Cu", "1f", "2/3", "1/3", 0.5], ["Sn", "1d", "1/3", "2/3", 0.5], ["Si", "1e", "2/3", "1/3", 0]], "relaxed_in": "r²SCAN", "starting_structure": "a calculated one from the Open Quantum Materials Database"}, "ground_state": {"method": "r²SCAN", "program": "dft", "energy_above_hull_meV_per_atom": 67, "magnetic_order": "none"}, "notes_on_the_results": {"notes": ["The plasma frequency is 3.36 eV in the ab plane and 1.66 along c, with a root mean square of 2.91. On their own k-mesh, these sums have 0.33 states per eV and atom at the Fermi level.", "The resistivity times λ is 22.3 × 10⁻¹⁶ Ω m² in the ab plane and 99.6 along c, with a harmonic mean of 30.1."]}, "run_times": {"this_property": ["r²SCAN single point with band energies, 2 runs (6 atoms, 405 k-points): 13 s (bands at 64 k-points) and 19 s (bands at 135 k-points) on 4 vCPUs (AMD EPYC).", "r²SCAN single point with band energies (6 atoms, 405 k-points, bands at 320 k-points): 12 s on 16 vCPUs (AMD EPYC).", "BoltzTraP2, band interpolation and Boltzmann transport, 2 runs (6 atoms, 6 bands): 8 s (135 irreducible k-points) and 9 s (64 irreducible k-points) on 4 vCPUs (Intel Xeon).", "Together these used 6.5 vCPU-minutes."]}}